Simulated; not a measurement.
{"property": "binding energies and charge levels of a defect pair", "host": "zinc-blende GaP", "formula": "GaP", "space_group": "F-43m", "defect": "Mg on a site of Ga next to O on a site of P", "symbol": "Mg_Ga–O_P", "method": "The defects' values and the gaps are calculated by DFT, and not measured. The main ones are the hybrid HSE06's, with r²SCAN's beside them where those were obtained. The program is the DFT code, a plane-wave PAW code, at 420 eV, with one mean-value k-point in each supercell. In every functional the cell is held at r²SCAN's lattice, and the host's sites and the distances between them are r²SCAN's. At each charge r²SCAN relaxed many starts in the small cell (sites, bonds made or broken, spins and random moves), and the best of those in the main cell. HSE06 then relaxed the best few at the charges that might be stable, with further starts where a carrier might settle on one atom. In the main cell the lowest states' energies add r²SCAN's change from that k-point to a 2×2×2 mesh. Charged cells have Kumagai and Oba's correction (Phys. Rev. B 89, 195205), by our own code, with the static permittivity. Band edges are the perfect crystal's in the same functional, a hybrid's from a coarse mesh plus r²SCAN's change to a fine one, and they aren't shifted to the measured gap. As a check of the size, r²SCAN's lowest structures were relaxed again in the large cell. There is no spin–orbit coupling, dispersion term or vibrational energy. Each run's spin is collinear and fixed. Open shells with no net spin were tried only on dangling bonds in a covalent crystal, or where some moments had turned over by themselves. Holes on separate anions were mostly tried only with parallel spins, so their net spin is undecided.", "known_error": "Against 60 measured levels of pairs, most of them in Si and none a deep one in an oxide, this method's HSE06 missed by 0.09 eV on average and by at most 0.42, so close levels or spins may be in the wrong order, and 14 of the 60 came out metastable or at or beyond a band's edge. Against 18 measured binding energies HSE06 missed by 0.21 eV on average and by at most 0.74, nearly always binding too strongly. Other functionals' values weren't checked against measurements. Levels in wide-gap oxides and nitrides are probably less sure, since they move with the share of exact exchange. The large cell moved about 95% of r²SCAN's levels and bindings by 0.09 eV or less, though it tends to move a layered host's further. Searching 61 defects again, with three times the random moves, found a lower state in HSE06 for 5 of them, by 0.2 to 0.5 eV, and at 7 of 183 stable charges.", "definitions": "The two parts are nearest neighbours of their kinds of site, and an interstitial lies beside its partner or on an atom beside it. A binding energy is the separate parts' energy less the pair's, so it's positive where they attract. At a fixed charge the parts share it in the cheapest way that their counted states allow, which may leave a hole (h⁺) or an electron (e⁻) to the crystal. At a given Fermi level each has its own stable charge, and electrons come and go at that level. A neutral defect is the lowest of its neutral state and its charged ones with their carriers given to the crystal, at the band's edge or self-trapped. Each charge has the lowest sites, shape and spin that were found for it, so a level may join states on unlike sites. Levels are thermodynamic. Stable charges, structures and unlabelled values are HSE06's. A level at or just beyond an edge is of a localised state, and may lie inside the real gap, above all where HSE06's is too narrow. Another functional's values are for the same charges, from its own valence band, and may lie outside its own gap. They're left out where no such state was obtained in it, or its lowest isn't counted. A state isn't counted if a carrier has over 30% of its weight spread on the far half of the atoms, so shallow, hydrogen-like levels are missing, and such a donor or acceptor shows as charged across the gap. Nor is one in which the host breaks down at an extreme charge, by joining its anions with more holes than the parts bring or by further atoms leaving their sites, though most that have a milder charge's shape do count, as do most pairs with v_O at +2. Such states weren't searched in full. A state's energy is its cell's less the perfect cell's, with its electrons exchanged at the valence band's top and no reservoir for its atoms. Its nearest atoms are in Å from its middle. An atom's moment is the spin in its share of the cell, which can be a neighbour's dangling bond's. A small v is a vacancy.", "notes_with_values_in_HSE06_unless_they_name_another_method": [], "band_gap_eV": {"HSE06": 2.24, "r2SCAN": 1.84}, "binding_energies": {"at_fixed_charge": [{"reaction": "Mg_Ga(-1) + O_P(+1) → Mg_Ga–O_P(0)", "binding_eV": {"HSE06": 1.39, "r2SCAN": 1.4, "r2SCAN_in_the_large_cell": 1.4}}, {"reaction": "Mg_Ga(-1) + O_P(0) → Mg_Ga–O_P(-1)", "binding_eV": {"HSE06": 1.1, "r2SCAN": 1.1, "r2SCAN_in_the_large_cell": 1.1}}, {"reaction": "Mg_Ga(-1) + O_P(-1) → Mg_Ga–O_P(-2)", "binding_eV": {"HSE06": 0.73, "r2SCAN": 0.75, "r2SCAN_in_the_large_cell": 0.75}}], "by_fermi_level_in_HSE06": [{"fermi_level": "the valence band's top", "reaction": "Mg_Ga(-1) + O_P(+1) → Mg_Ga–O_P(0)", "binding_eV": {"HSE06": 1.39}}, {"fermi_level": "mid-gap", "reaction": "Mg_Ga(-1) + O_P(+1) → Mg_Ga–O_P(0)", "binding_eV": {"HSE06": 1.39}}, {"fermi_level": "the conduction band's bottom", "reaction": "Mg_Ga(-1) + O_P(-1) → Mg_Ga–O_P(-2)", "binding_eV": {"HSE06": 0.73}}], "between_neutral_defects_in_HSE06": {"binding_eV": {"HSE06": 2.77}, "with_their_carriers_in_the_crystal": ["Mg_Ga(-1)"]}, "further_apart_in_r2SCAN": {"charge": 0, "about": "Some pairings beyond nearest neighbours, on the nearest pair's kinds of site, each relaxed once at its spin, with no search. A negative energy means that it's bound more strongly.", "pairings": [{"sites_apart_Å": 4.52, "energy_above_the_nearest_pair_eV": {"r2SCAN": 1.1}}]}}, "stable_charges_in_HSE06": [0, -1, -2], "charge_transition_levels": [{"transition": "(0/-1)", "above_valence_band_eV": {"HSE06": 1.68, "r2SCAN": 1.35, "r2SCAN_in_the_large_cell": 1.35}, "below_conduction_band_in_HSE06_eV": 0.56}, {"transition": "(-1/-2)", "above_valence_band_eV": {"HSE06": 1.84, "r2SCAN": 1.56, "r2SCAN_in_the_large_cell": 1.55}, "below_conduction_band_in_HSE06_eV": 0.39}], "parts_alone": {"Mg_Ga": {"stable_charges_in_HSE06": [-1], "charge_transition_levels": []}, "O_P": {"stable_charges_in_HSE06": [1, 0, -1], "charge_transition_levels": [{"transition": "(+1/0)", "above_valence_band_eV": {"HSE06": 1.38, "r2SCAN": 1.05, "r2SCAN_in_the_large_cell": 1.05}, "below_conduction_band_in_HSE06_eV": 0.85}, {"transition": "(0/-1)", "above_valence_band_eV": {"HSE06": 1.48, "r2SCAN": 1.21, "r2SCAN_in_the_large_cell": 1.2}, "below_conduction_band_in_HSE06_eV": 0.76}]}}, "states": [{"method": "HSE06, with r²SCAN's change to the finer mesh in its energy", "charge": 0, "stable_for_fermi_levels_eV": [0.0, 1.68], "net_spin_μB": 0, "structure": "One Mg lies 0.46 Å from a 4-fold site of Ga, with 1 O at 2.10 Å and 3 P at 2.52 Å. One O lies on a 4-fold site of P, with 1 Mg at 2.10 Å and 3 Ga at 2.12 to 2.13 Å. Those two atoms are 2.11 Å apart.", "energy_eV": {"HSE06": 2049.405}, "of_which_Kumagai_Oba_correction_eV": 0, "nearest_atoms": ["Mg 0.61 0.61 -0.61", "O -0.61 -0.61 0.61", "Ga 0.72 -1.78 1.78", "Ga -1.78 0.73 1.78", "Ga -1.78 -1.78 -0.73", "P 2.20 2.21 0.50", "P 2.20 -0.50 -2.21", "P -0.51 2.21 -2.21"]}, {"method": "HSE06, with r²SCAN's change to the finer mesh in its energy", "charge": -1, "stable_for_fermi_levels_eV": [1.68, 1.84], "net_spin_μB": 1, "structure": "One O lies 0.61 Å from a 4-fold site of P, with 2 Ga at 1.92 Å and 1 Mg at 2.00 Å. One Mg lies 0.53 Å from a 4-fold site of Ga, with 1 O at 2.00 Å and 3 P at 2.54 Å. Those two atoms are 2.00 Å apart. Its largest moments, in μB, are 0.42 on Ga and 0.10 on O.", "energy_eV": {"HSE06": 2051.081}, "of_which_Kumagai_Oba_correction_eV": 0.145, "nearest_atoms": ["O -0.79 0.44 -0.44", "Mg 0.79 -0.44 0.44", "Ga -1.63 -0.62 -1.81", "Ga -1.63 1.81 0.62", "P -0.26 -2.07 2.07", "P 2.44 0.65 2.03", "P 2.44 -2.03 -0.65", "Ga 1.17 1.97 -1.97"], "next_state_found": {"method": "HSE06, with r²SCAN's change to the finer mesh in its energy", "higher_by_eV": {"HSE06": 0.17}, "net_spin_μB": 1, "structure": "One O lies on a 4-fold site of P, with 1 Mg at 2.07 Å and 3 Ga at 2.09 to 2.11 Å. One Mg lies 0.48 Å from a 4-fold site of Ga, with 1 O at 2.07 Å and 3 P at 2.53 Å. Those two atoms are 2.07 Å apart. Its largest moments, in μB, are 0.12 on Ga, 0.11 on Ga and 0.11 on Ga."}}, {"method": "HSE06, with r²SCAN's change to the finer mesh in its energy", "charge": -2, "stable_for_fermi_levels_eV": [1.84, 2.24], "net_spin_μB": 0, "structure": "One O lies 0.95 Å from a 4-fold site of P, with 2 Ga at 1.88 Å and 1 Mg at 2.00 Å. One Mg lies 0.71 Å from a 4-fold site of Ga, with 1 O at 2.00 Å, 3 P at 2.58 to 2.63 Å and 3 Ga at 2.88 to 3.24 Å. Those two atoms are 2.00 Å apart.", "energy_eV": {"HSE06": 2052.926}, "of_which_Kumagai_Oba_correction_eV": 0.496, "nearest_atoms": ["O -0.29 0.91 -0.29", "Mg 0.29 -0.91 0.29", "Ga 0.64 1.54 -1.80", "Ga -1.80 1.54 0.64", "P 2.01 -2.59 -0.65", "P -0.65 -2.59 2.01", "P 2.02 0.08 2.02", "Ga -1.73 -1.26 -1.73", "P 2.15 2.88 -0.59", "P -0.60 2.88 2.15"], "next_state_found": {"method": "HSE06, with r²SCAN's change to the finer mesh in its energy", "higher_by_eV": {"HSE06": 0.14}, "net_spin_μB": 0, "structure": "One Mg lies 0.40 Å from a 4-fold site of Ga, with 1 O at 1.95 Å, 3 P at 2.48 to 2.56 Å and 1 Ga at 3.16 Å. One O lies 0.83 Å from a 4-fold site of P, with 2 Ga at 1.86 to 1.94 Å and 1 Mg at 1.95 Å. Those two atoms are 1.95 Å apart. Of the host's other atoms, these have drawn together: Ga–Ga from 3.85 to 2.62 Å."}}], "search": {"charges_tried": [-4, -3, -2, -1, 0, 1, 2], "r2SCAN_relaxations_in_the_small_cell": 363, "r2SCAN_relaxations_in_the_main_cell": 39, "HSE06_relaxations": 10}, "host_crystal": {"lattice": "relaxed in r²SCAN", "primitive_cell_Å": ["2.7255 -2.7255 0.0000", "-2.7255 0.0000 -2.7255", "2.7255 2.7255 0.0000"], "atoms_Å": ["Ga 0.0000 0.0000 0.0000", "P 1.3628 -1.3628 -1.3627"], "static_permittivity_in_r2SCAN_xx_yy_zz": [11.4, 11.4, 11.4], "supercells": {"small": {"atoms": 64, "nearest_image_Å": 10.9}, "main": {"atoms": 216, "nearest_image_Å": 16.4, "matrix": [[-3, -6, -3], [-3, 0, 3], [-3, 0, -3]], "k_point": [0.23, -0.23, -0.25]}, "large": {"atoms": 512, "nearest_image_Å": 21.8}}}, "run_times": ["search of many r²SCAN relaxations, four at a time, in the small cell, 11 runs (64 atoms): 670 to 1,459 s each on 16 vCPUs (AMD EPYC).", "r²SCAN relaxation, in the main cell, 41 runs: 4 to 12 s each on one H100.", "HSE06 band edges, in the primitive cell (2 atoms): 6 s on 32 vCPUs (AMD EPYC).", "r²SCAN band edges, in the primitive cell, 2 runs (2 atoms): 5 to 24 s each on 32 vCPUs (AMD EPYC).", "HSE06 relaxation, in the main cell, 11 runs: 10 to 28 s each on one H100.", "r²SCAN single point, in the main cell on 2×2×2 k-points, 17 runs: 7 to 14 s each on one H100.", "r²SCAN single point, in the main cell, 6 runs: 4 to 6 s each on one H100.", "r²SCAN relaxation, in the large cell, 4 runs: 11 to 25 s each on one H100."]}